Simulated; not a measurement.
{"formula": "V3Mn2", "space_group": "P4/mmm", "property": "magnetic ground state among collinear orders", "method": {"name": "r²SCAN", "program": "dft", "known_error": "On metals of V to Ni other than oxides and halides in our tests, it told rightly whether a magnet has a net moment or is an antiferromagnet in 82 of 96, made strong magnets' net moments 14% too large on average, and gave moments to 13 of 22 that have no magnetic order. Its competing phases and elements may have used any of our builds. Put on one zero, their energies agreed within 0.13 meV per atom in nine of ten, but about one magnetic run in fifty ended in another state."}, "notes": ["The moments are spins alone, and a site's is that within a sphere whose radius is about 0.4 of its atom's shortest bond.", "A label such as V1 counts that element's sites, in the structure's order.", "The polarisation is averaged over about 0.1 eV.", "Moments that are too large can reverse the polarisation's sign, as they do in iron.", "In our tests r²SCAN made most magnetic metals' net moments too large, a few by over half. A weak moment can be several times too large, and even a large one may not be real.", "r²SCAN's large moments on V made several metals' volumes over 5% too large in our tests."], "caution": "Some of these results are doubtful; see the notes after them.", "structure": {"cell": {"a": 2.956, "c": 14.862}, "sites": [["V", "1a", 0, 0, 0], ["V", "1d", 0.5, 0.5, 0.5], ["V", "2g", 0, 0, 0.1997], ["V", "2g", 0, 0, 0.3979], ["Mn", "2h", 0.5, 0.5, 0.0995], ["Mn", "2h", 0.5, 0.5, 0.2978]], "relaxed_in": "r²SCAN", "starting_structure": "a calculated one from the Alexandria database"}, "values": {"magnetic_order": "ferrimagnetic", "kind_of_order_is_decided_in_this_method": true, "net_moment_μB_per_formula_unit": 0.16, "magnetisation_T": 0.029, "site_moments_μB": {"V1": -1.88, "V2": 0.26, "V3": -1.83, "V4": -1.2, "Mn1": 2.52, "Mn2": 2.33}, "spin_polarisation_at_fermi_level_percent": 8, "list_of_orders": [{"order": "the ground state's order (spins opposed in all of the Mn2–V3 pairs at 2.55 Å and all of the Mn1–V1 pairs at 2.56 Å)", "energy_meV_per_magnetic_atom": 0}, {"order": "spins opposed in all of the Mn2–V3 pairs at 2.55 Å (1.2 to 1.8 μB on only 4/5 of the V)", "energy_meV_per_magnetic_atom": 62}, {"order": "no moments", "energy_meV_per_magnetic_atom": 131}]}, "ground_state": {"method": "r²SCAN", "program": "dft", "energy_above_hull_meV_per_atom": 8}, "notes_on_the_results": {"notes": ["By their coarse meshes of k-points, the list's energies can be several meV off.", "Learned potentials relaxed some other structures of this formula and put them higher, and DFT didn't calculate them, so one may still be lower.", "Spins are opposed in all of the Mn2–V3 pairs at 2.55 Å and in all of the Mn1–V1 pairs at 2.56 Å.", "This is the lowest state found from 94 collinear starts. The list's distances and energies, per magnetic atom, are from rougher runs with fewer k-points, on the structure relaxed from parallel spins. Some spins of a parallel start turned over by themselves, so there is no relaxed parallel state to compare with. The atoms that count as magnetic here are 5/6 of the V and all of the Mn."]}}